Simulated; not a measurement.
{"formula": "Ba", "space_group": "Im-3m", "property": "the elastic constants, and the bulk, shear and Young's moduli", "method": {"name": "small strains, starting from the crystal as relaxed in AM05", "program": "VASP 6.6.1", "run_in": "AM05", "as_run": ["VASP strained the relaxed crystal, in AM05."], "in_general": "The cell is strained slightly along each independent direction, its atoms are relaxed, and the elastic constants are read from the stresses, in the ground state's own method and magnetic order. The moduli are Hill's means for a dense polycrystal at 0 K. They say how a perfect crystal gives at first, and nothing of when it yields or breaks. Our DFT code, VASP or ABINIT gives the forces and stresses, and our own scripts fit the constants to them. Outside our DFT code they also relax the atoms, and they correct VASP's stress for its cutoff."}, "notes": ["VASP strained the relaxed crystal, in AM05."], "caution": "Some of these results are doubtful; see the notes after them.", "structure": {"cell": {"a": 4.961}, "sites": [["Ba", "2a", 0, 0, 0]], "relaxed_in": "AM05", "starting_structure": "a measured one from the Crystallography Open Database"}, "values": {"bulk_modulus_in_GPa": 9, "shear_modulus_in_GPa": 6, "Young's_modulus_in_GPa": 14}, "notes_on_the_results": {"notes": ["Elastic constants in GPa (atoms relaxed under strains of about 2%): C₁₁ = 11.7, C₁₂ = 7.1, C₄₄ = 10.8.", "A polycrystal, by Hill's mean: bulk modulus 8.6 GPa, shear modulus 5.8 GPa, Young's modulus 14.3 GPa, Poisson's ratio 0.22. The crystal is so anisotropic that the mean is only a rough guide, since Reuss's and Voigt's bounds put the shear modulus between 4.3 and 7.4 GPa."]}, "run_times": {"this_calculation": ["The learned potential PET-OMat, finite-difference Hessian to precondition DFT's relaxation, 2 runs (1 atom): 1 s each on 4 vCPUs (AMD EPYC).", "VASP, AM05 relaxation in a fixed cell for the elastic constants, 2 runs (1 atom, 19×19×19 k-mesh, 1 step): 43 to 44 s each on 16 vCPUs (Intel Xeon).", "Together these used 23 vCPU-minutes."]}}